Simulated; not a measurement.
{"formula": "KSb(SO4)2", "space_group": "P2_1/c", "property": "refractive index and optical absorption", "method": {"name": "r²SCAN by independent particles, moved to HSE06's gap, without excitons, local fields, phonons or spin–orbit coupling", "program": "dft", "known_error": "In our tests on 54 crystals with direct gaps over 1.2 eV, it missed the refractive index measured below the gap by 3% on average, while Abbe numbers were about a quarter too high, and absorption near the edge was often only half the measured."}, "notes": ["If p, d or f levels of Sb form a band edge, spin–orbit coupling mixes them, which can brighten a weak or forbidden transition, though not one that parity forbids.", "Coordinates of k are in the reciprocal axes of the conventional cell.", "The remaining notes are on the crystal's structure and ground state.", "The gap in r²SCAN is typically 20 to 30% too narrow, by our tests."], "caution": "Some of these results are doubtful; see the notes after them.", "values": {"refractive_index_at_long_wavelengths": 1.69, "electronic_permittivity": 2.86, "refractive_index_at_589_nm": 1.71, "refractive_index_at_589_nm_by_polarisation": {"along b": 1.68, "at 23° from c": 1.71, "at 24° from a": 1.75}, "birefringence_at_long_wavelengths": 0.063, "birefringence_at_589_nm": 0.068, "abbe_number": 49, "onset_of_direct_absorption_at_1_per_μm_eV": 6.1, "onset_above_band_gap_eV": 0.1, "onset_of_direct_absorption_at_10_per_μm_eV": 6.23, "direct_absorption_at_589_nm_per_μm": 0, "efficiency_of_an_ideal_solar_cell_0.5_μm_thick_by_direct_absorption_percent": 0.0}, "structure": {"cell": {"a": 10.673, "b": 7.284, "c": 8.863, "beta": 91.33}, "sites": [["K", "4e", 0.1106, 0.1652, 0.3161], ["Sb", "4e", 0.3718, 0.7153, 0.699], ["S", "4e", 0.1478, 0.6942, 0.4293], ["S", "4e", 0.3808, 0.2042, 0.0779], ["O", "4e", 0.0389, 0.6873, 0.9319], ["O", "4e", 0.1351, 0.5401, 0.3275], ["O", "4e", 0.1853, 0.635, 0.5862], ["O", "4e", 0.2607, 0.6849, 0.8819], ["O", "4e", 0.2647, 0.196, 0.5801], ["O", "4e", 0.381, 0.0625, 0.209], ["O", "4e", 0.4059, 0.1115, 0.9363], ["O", "4e", 0.4896, 0.1729, 0.6203]], "relaxed_in": "r²SCAN", "starting_structure": "a calculated one from the Materials Project"}, "ground_state": {"method": "r²SCAN", "program": "dft", "energy_above_hull_meV_per_atom": 0, "magnetic_order": "none"}, "notes_on_the_results": {"notes": ["Every transition is moved up by 1.15 eV, which makes the least direct gap 6.06 eV, as in HSE06. The band gap in HSE06 is 6.00 eV, and without phonons nothing is absorbed between the two.", "The transition across r²SCAN's least direct gap, at a point near k = (0, 0.41, 0), is weak: its Kane energy 2|p|²/m is 0.02 eV, as a mean over polarisations. Several states lie at each end, and the Kane energy is summed over those at one end. The first transition at that point whose mean Kane energy is 1 eV or more lies 0.72 eV higher.", "The polarisations' onsets lie close together: their spread, from where one reaches 1 per μm to where all do, is 0.03 eV.", "Up to 13 eV, the mean ε₂, smoothed by 0.1 eV, has peaks of 1.7 at 6.6 eV, 3.8 at 7.6 eV, 1.9 at 10.1 eV and 2.7 at 11.5 eV.", "Spin–orbit coupling, which is left out, narrows the least direct gap by 0.07 eV, and may move the onsets by as much.", "The onsets share the error of HSE06's gap. In our tests on crystals other than halides to which it gave 4 to 6 eV, HSE06 missed 14 measured band gaps by 0.4 eV on average, nearly always too narrow, and 28 edges of absorption by as much, either way."]}, "run_times": {"this_property": ["HSE06 single point with band energies (48 atoms, 8 k-points, bands at 7 k-points): 57 s on 16 vCPUs (AMD EPYC).", "r²SCAN single point with independent-particle optics (48 atoms, 24 k-points, 12-point k-mesh for the optics, 314 bands, k·p interpolation between the k-points): 52 s on 16 vCPUs (AMD EPYC).", "r²SCAN single point with independent-particle optics (48 atoms, 24 k-points, 1 k-point for the optics, 91 empty bands): 28 s on 16 vCPUs (AMD EPYC).", "Together these used 37 vCPU-minutes."]}}